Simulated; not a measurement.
{"formula": "C13H10N4", "space_group": "Cc", "property": "relaxed structure and formation energy", "method": {"name": "r²SCAN+rVV10", "program": "dft", "known_error": "On molecular and organic crystals with hydrogen in our tests, none with a Hubbard U, it put 14 formation energies 0.1 eV per atom below their measured enthalpies, and made volumes 5% too small, on average. Its competing phases and elements may have used any of our builds. Put on one zero, their energies agreed within 0.13 meV per atom in nine of ten, but about one magnetic run in fifty ended in another state."}, "notes": ["The hull is built from a list of measured and predicted phases of these elements, in the same method. Most of those were relaxed by a learned potential and then loosely by DFT, which in a few left the potential's cell as it was.", "The formation energy leaves out zero-point energy, which matters with so much hydrogen.", "The cohesive energy is relative to free atoms, and not to free molecules.", "An organic compound can lie far above the hull and still keep, since its bonds change only over high barriers.", "The groups are judged by their atoms' distances, and leave out bonds to metals.", "A label such as C1 counts that element's sites, in the structure's order.", "The formation energy is relative to graphite, H₂ molecules and N₂ molecules.", "Our list of phases has no other structure of this formula, so none was compared."], "caution": "Some of these results are doubtful; see the notes after them.", "structure": {"cell": {"a": 11.306, "b": 12.069, "c": 7.854, "beta": 90.07}, "sites": [["C", "4a", 0, 0.0938, 0], ["C", "4a", 0.0175, 0.3157, 0.0932], ["C", "4a", 0.0513, 0.1213, 0.1542], ["C", "4a", 0.0603, 0.2329, 0.2013], ["C", "4a", 0.1355, 0.3777, 0.4122], ["C", "4a", 0.1797, 0.3603, 0.5945], ["C", "4a", 0.1881, 0.2359, 0.6042], ["C", "4a", 0.2332, 0.168, 0.7325], ["C", "4a", 0.2821, 0.2014, 0.8857], ["C", "4a", 0.29, 0.3125, 0.9412], ["C", "4a", 0.3289, 0.1225, 1.0001], ["C", "4a", 0.457, 0.3242, 0.3913], ["C", "4a", 0.4656, 0.2134, 0.4393], ["H", "4a", 0.0221, 0.4021, 0.1291], ["H", "4a", 0.0554, 0.4277, 0.405], ["H", "4a", 0.0851, 0.058, 0.2386], ["H", "4a", 0.1167, 0.3915, 0.6886], ["H", "4a", 0.2024, 0.413, 0.3278], ["H", "4a", 0.2332, 0.0798, 0.7063], ["H", "4a", 0.2642, 0.4012, 0.6163], ["H", "4a", 0.417, 0.3469, 0.2706], ["H", "4a", 0.4305, 0.1488, 0.3579], ["H", "4a", 0.4924, 0.4927, 0.4657], ["N", "4a", 0.1101, 0.2625, 0.3572], ["N", "4a", 0.1452, 0.187, 0.4665], ["N", "4a", 0.2975, 0.4022, 0.9932], ["N", "4a", 0.3701, 0.0597, 0.0953]], "relaxed_in": "r²SCAN+rVV10", "before_relaxation": {"source": "a measured one from the Crystallography Open Database", "space_group": "Cc", "cell": {"a": 11.595, "b": 12.291, "c": 7.894, "beta": 90.02}, "sites": [["C", "4a", 0, 0.0964, 0], ["C", "4a", 0.016, 0.3159, 0.0895], ["C", "4a", 0.0502, 0.1249, 0.1538], ["C", "4a", 0.0584, 0.2344, 0.1988], ["C", "4a", 0.1343, 0.3784, 0.4082], ["C", "4a", 0.1797, 0.3613, 0.59], ["C", "4a", 0.1872, 0.2378, 0.599], ["C", "4a", 0.2322, 0.1699, 0.7286], ["C", "4a", 0.2805, 0.2017, 0.8781], ["C", "4a", 0.2901, 0.313, 0.9359], ["C", "4a", 0.3263, 0.1224, 0.9941], ["C", "4a", 0.4574, 0.3238, 0.3903], ["C", "4a", 0.4653, 0.215, 0.4347], ["H", "4a", 0.0187, 0.3965, 0.1246], ["H", "4a", 0.0628, 0.4237, 0.4067], ["H", "4a", 0.0785, 0.0716, 0.237], ["H", "4a", 0.1251, 0.3863, 0.6766], ["H", "4a", 0.1899, 0.4085, 0.3356], ["H", "4a", 0.2324, 0.0916, 0.7054], ["H", "4a", 0.2531, 0.3947, 0.6074], ["H", "4a", 0.4231, 0.3434, 0.2834], ["H", "4a", 0.4387, 0.1543, 0.3631], ["H", "4a", 0.4926, 0.482, 0.468], ["N", "4a", 0.1063, 0.2648, 0.355], ["N", "4a", 0.1433, 0.1899, 0.4643], ["N", "4a", 0.2986, 0.4, 0.9861], ["N", "4a", 0.3656, 0.0601, 0.0874]]}}, "values": {"formation_energy_eV_per_atom": 0.113, "energy_above_hull_meV_per_atom": 296, "cohesive_energy_eV_per_atom": 5.17, "band_gap_eV": 1.46, "gap_is_direct": true, "least_direct_gap_eV": 1.46, "density_g_per_cm3": 1.38, "volume_Å3_per_atom": 9.92, "magnetic_order": "none", "covalent_groups_of_non_metals_per_formula_unit": {"C13H10N4": 1}, "dimensions_of_bonding": 0, "is_polar": true, "nearest_neighbours_Å": {"C–H": 1.08, "C–N": 1.16, "N–N": 1.31, "C–C": 1.38}, "neighbours": {"C1, C2, C3, C8, C12 and C13": "1 H at 1.08 Å and 2 C at 1.38 to 1.40 Å (C–C–C 119 to 127°)", "C4 and C7": "1 N at 1.32 to 1.39 Å and 2 C at 1.40 to 1.51 Å", "C5": "2 H at 1.09 Å (109° apart), 1 N at 1.48 Å and 1 C at 1.53 Å (N–C–C 102°)", "C6": "2 H at 1.09 Å (108° apart) and 2 C at 1.51 and 1.53 Å (C–C–C 102°)", "C9": "3 C (1 at 1.38 and 2 at 1.41 Å)", "C10 and C11": "1 N at 1.16 Å and 1 C at 1.41 Å (N–C–C 177 to 178°)", "H1, H2, H3, H4, H5, H6, H7, H8, H9 and H10": "1 C at 1.08 to 1.09 Å", "N1": "1 N at 1.31 Å and 2 C at 1.39 and 1.48 Å", "N2": "1 N at 1.31 Å and 1 C at 1.32 Å (N–N–C 110°)", "N3 and N4": "1 C at 1.16 Å"}, "lowest_mixture_of_other_formulas": [{"formula": "C", "share_of_atoms": 0.463}, {"formula": "NH3", "space_group": "P2_13", "share_of_atoms": 0.444, "formation_energy_eV_per_atom": -0.365, "structure_is_from": "the Materials Project"}, {"formula": "C3H6N6", "space_group": "P2_1/c", "share_of_atoms": 0.093, "formation_energy_eV_per_atom": -0.23}], "energy_above_that_mixture_meV_per_atom": 296}, "measured": ["Measured at 90 K: a = 11.595 Å, b = 12.291 Å, c = 7.894 Å and β = 90.02° (Cole et al., Acta Crystallographica B, 2000; COD 2102187). The relaxed volume is 4.7% smaller. In the measured cell, the relaxed fractional coordinates put every atom but H within 0.06 Å of its measured place, and every H within 0.18 Å. A measured place of H is often rough, above all where it was found with X-rays, which hardly see H and put it too near the atom that it is bonded to."], "notes_on_the_results": {"notes": ["DFT reaches this structure both by itself and after a learned potential has taken the relaxation's first steps. No distortion of lower symmetry was looked for, except any that an order of spins or orbitals brings, so the crystal may be unstable against one.", "The strongest bonds, judged by their lengths, form separate C₁₃H₁₀N₄ groups, and the shortest contact between those is H–H at 2.21 Å. Between atoms other than H it is C–N at 3.25 Å.", "No moments survive from a start with parallel spins.", "The band gap is direct, at the zone-boundary point k = (0.5, 0.5, −0.5). Here k is in the reciprocal axes of the conventional cell.", "In our tests on crystals of molecules, so narrow a gap in r²SCAN+rVV10 was typically 25 to 40% narrower than HSE06's, which may itself be too narrow."]}, "run_times": {"relaxation_and_ground_state": ["The learned potential PET-MAD, first guess at the structure, which DFT may not use (54 atoms): 44 s on 4 vCPUs (AMD EPYC).", "r²SCAN+rVV10 single point, 2 runs (54 atoms, 16 k-points, spin-polarised): 22 to 25 s each on 16 vCPUs (Intel Xeon).", "r²SCAN+rVV10 relaxation, 4 runs (54 atoms): from 15 s (16 k-points, 2 steps) to 55 s (18 k-points, 9 steps) on 16 vCPUs, summing to 2.2 min.", "r²SCAN+rVV10 single point with band energies, 2 runs (54 atoms, 16 k-points): 11 s (bands at 25 k-points) and 58 s (bands at 52 k-points) on 16 vCPUs.", "Together these used 70 vCPU-minutes."]}}